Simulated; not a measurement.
{"formula": "LaNi2In2", "space_group": "C2/m", "property": "Bader charges", "method": {"name": "r²SCAN, with Bader's analysis of the density", "program": "our DFT code", "known_error": "In our tests on over 100 crystals, our DFT code's and VASP's mean charges of an element differed by 0.01 e in the median, and by about 0.3 e at most, in perchlorates, where our DFT code's match a calculation with all the electrons."}, "notes": ["A Bader charge is not an oxidation state: in a salt it's usually smaller, and in an alloy it also counts how the atoms share the space.", "Our own script averages the atoms' charges, and gives any maximum of the density on a bond between two like atoms of a non-metal or metalloid to those atoms.", "Electrons between the atoms, as in an electride, count as an atom's unless the density has a maximum there."], "structure": {"cell": {"a": 9.748, "b": 4.313, "c": 5.02, "beta": 103.21}, "sites": [["La", "2a", 0, 0, 0], ["Ni", "4i", 0.2585, 0, 0.8759], ["In", "4i", 0.3436, 0, 0.4134]], "relaxed_in": "r²SCAN", "starting_structure": "a calculated one from the Alexandria database"}, "values": {"mean_charges_e": {"La": 1.41, "Ni": -0.64, "In": -0.07}, "mean_basin_volumes_Å3": {"La": 23.1, "Ni": 16.2, "In": 23.6}}, "ground_state": {"method": "r²SCAN", "program": "our DFT code", "energy_above_hull_meV_per_atom": 0, "magnetic_order": "none"}, "run_times": {"this_property": ["Our DFT code, r²SCAN single point with Bader charges (5 atoms, 960 k-points): 43 s on 4 vCPUs (AMD EPYC)."]}}